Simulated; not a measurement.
{"formula": "Mg3WN4", "space_group": "Pmn2_1", "property": "point defect", "of": {"defect": "Mg on W's site"}, "method": {"name": "HSE06 supercell at one k-point, with the atoms held where r²SCAN left them after a search in PBEsol, and corrected for its size", "program": "VASP 6.6.1, with our DFT code for the band gap and the permittivities, and pydefect 0.10.1 for the correction", "known_error": "This sort of defect wasn't checked systematically, but donors' levels deeper than 0.1 eV were 0.3 eV from measured ones on average, and anion vacancies' 0.5 eV."}, "notes": ["Charges from +4 to −4 were calculated, in a supercell of 64 atoms whose images lie 10.3 Å apart. There, at one mean-value k-point, away from Γ, VASP relaxed 39 defect structures with PBEsol, and then, with r²SCAN, the best at each charge that the defect held. A relaxation stops, often at its first step in the second functional, once it is predicted to gain under 4 meV more in the first or 8 meV in the second, and that gain is counted. One that runs out of steps may have up to 50 meV left. The size correction (after Kumagai and Oba) uses a static permittivity of 8.0 to 9.9 by axis.", "Each charge's spin was chosen at a k-point that splits degenerate levels, and in PBEsol unless another came close there, so a higher one may be the true one. This Mg has no valence electron left to give once the defect's charge is −4, so at 0 the further holes are on the host's atoms. Only the nearest neighbours are listed, so longer bonds may be left out.", "The remaining notes are on the crystal's structure and ground state.", "The gap in r²SCAN is typically 20 to 30% too narrow, by our tests."], "caution": "Some of these results are doubtful; see the notes after them.", "structure": {"cell": {"a": 6.734, "b": 5.821, "c": 5.243}, "sites": [["Mg", "2a", 0, 0.1622, 0], ["Mg", "4b", 0.2477, 0.3312, 0.4994], ["W", "2a", 0, 0.8295, 0.4911], ["N", "2a", 0, 0.1361, 0.5978], ["N", "2a", 0, 0.8271, 0.1378], ["N", "4b", 0.2308, 0.6772, 0.5986]], "relaxed_in": "r²SCAN", "starting_structure": "a calculated one from the Open Quantum Materials Database"}, "values": {"host_band_gap_eV": 4.83, "stable_charges": null, "transition_levels": [{"charges": "+3/+2", "above_valence_band_eV": 0.58, "below_conduction_band_eV": 4.25}, {"charges": "+2/0", "above_valence_band_eV": null, "below_conduction_band_eV": null}, {"charges": "0/-1", "above_valence_band_eV": null, "below_conduction_band_eV": null}, {"charges": "-1/-2", "above_valence_band_eV": 2.46, "below_conduction_band_eV": 2.37}, {"charges": "-2/-3", "above_valence_band_eV": 2.79, "below_conduction_band_eV": 2.04}, {"charges": "-3/-4", "above_valence_band_eV": 3.97, "below_conduction_band_eV": 0.86}]}, "ground_state": {"method": "r²SCAN", "program": "our DFT code", "energy_above_hull_meV_per_atom": 0, "magnetic_order": "none"}, "notes_on_the_results": {"notes": ["VASP then ran HSE06 on eight of the defect's structures and on the perfect cell, with the atoms held. Those are the states that were stable in r²SCAN or might become so, and the hybrid hasn't tested any other charge. The valence-band top is the perfect cell's highest level, moved by r²SCAN's step from its k-point to the true top, and the gap of 4.8 eV is HSE06's by our DFT code. These values leave out spin–orbit coupling, which narrows the ground state's gap by 0.06 eV.", "The study in r²SCAN has these doubts. The closed shell at a charge of 0 came out unstable beside a stable open one, from whose structure it wasn't started. So a lower form or spin of it may have been missed, and its energy and levels aren't settled. That charge may be the lowest in mid-gap, so the energy there isn't settled. The hybrid ran only on its structures, so a level beside a charge of 0 isn't settled here either.", "As the Fermi level rises through the gap, the defect's charge seems to go from +3 to +2, then 0, then −1, then −2, then −3, then −4. (+3/+2) lies 0.58 eV above the valence-band top and 4.25 eV below the conduction-band bottom. (+2/0) isn't settled, and came out 1.83 eV above the valence-band top and 2.99 eV below the conduction-band bottom. It takes more than one electron at once (negative U), and there the charge +1 lies 0.11 eV higher. (0/−1) isn't settled, and came out 2.18 eV above the valence-band top and 2.64 eV below the conduction-band bottom. (−1/−2) lies 2.46 eV above the valence-band top and 2.37 eV below the conduction-band bottom. (−2/−3) lies 2.79 eV above the valence-band top and 2.04 eV below the conduction-band bottom. (−3/−4) lies 3.97 eV above the valence-band top and 0.86 eV below the conduction-band bottom.", "Counting from the valence-band top, the study from r²SCAN's energies, in the same gap, has (+3/+2) at 0.57 eV; (+2/+1) at 1.57 eV; (+1/−1) at 1.80 eV; (−1/−2) at 2.46 eV; (−2/−3) at 2.92 eV; (−3/−4) at 4.00 eV. Not all of that study's levels are settled.", "At a charge of −4, it has 4 N at 2.07 Å, where W had 4 N at 1.87 Å. At a charge of −3, with one unpaired electron and 63% of the atoms' spin on one N, it has 4 N at 2.02 to 2.15 Å, where W had 4 N at 1.87 Å. At a charge of −2, with two unpaired electrons and 64% of the atoms' spin on two N, it has 4 N at 2.00 to 2.11 Å, where W had 4 N at 1.87 Å. At a charge of −1, with three unpaired electrons and 87% of the atoms' spin on four N, it has 4 N at 2.04 Å, where W had 4 N at 1.87 Å. At a charge of 0, it has 4 N at 1.91 to 2.05 Å, where W had 4 N at 1.87 Å, and lies 0.5 Å off the site, and one N atom has moved 1.2 Å off its site, and two N have formed a bond of 1.32 Å.", "At a charge of +1, HSE06 leaves a force of 1.4 eV/Å, net of any in the perfect cell, on an atom of a localised state that misses being stable by 0.11 eV, so that state might gain up to some tenths of an eV by relaxing.", "HSE06 often makes so wide a gap too narrow, by a few tenths of an eV or, in the widest, by over 2 eV, so levels may lie further from one edge or both than is given, and one just inside the true gap may be missed."]}, "run_times": {"this_property": ["Our DFT code, r²SCAN single point (16 atoms, 48 k-points): 9 s on 4 vCPUs (Intel Xeon 6975P-C).", "Our DFT code, HSE06 single point with band energies (16 atoms, 36 k-points, bands at 8 k-points): 68 s on 16 vCPUs (AMD EPYC).", "Our DFT code, r²SCAN single point with band energies (16 atoms, 108 k-points, bands at 4 k-points): 16 s on 4 vCPUs (Intel Xeon 6975P-C).", "Our DFT code, r²SCAN DFPT Γ-point phonons, permittivity and Born charges with their ground state (16 atoms, 48 k-points, further k-points of its own for the field's response): 95 s on 4 vCPUs (Intel Xeon Platinum 8488C).", "pydefect, finite-size charge corrections, 51 runs: 2 to 4 s each on 4 vCPUs, summing to 2.0 min.", "Its runs, timed or not, include those on the perfect crystal, and the semilocal search for the defect's structures."]}}